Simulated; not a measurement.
{"formula": "Hf3Rh5", "space_group": "Cmmm", "property": "orbital make-up of the electronic states", "method": {"name": "r²SCAN, with Löwdin's projections of the states", "program": "our DFT code", "known_error": "In our tests on 61 crystals, our DFT code and VASP agreed within 0.05 eV on a centre and 1 point on a share nine times in ten, but another choice of orbitals often changes a share by 10 to 60% of itself, and typically moves a centre by 0.1 eV, or by 0.3 for an early metal's d and 0.7 for a metal's p."}, "notes": ["Our DFT code projects the states on free atoms' orbitals, made orthogonal by Löwdin's method, and our own script averages over energy, so counts and shares are approximate.", "A shell's centre is the mean energy of the middle 80% of its filled states, over all its element's atoms, and its marks are the means around their 10% and 90% points. Its count includes its share of the bonds, so a formally empty shell has one too.", "Energies are from the Fermi level, and states are counted down to −12 eV, or −17 for Hf 5d. A shell may have gaps between its marks, so its centre is a mean and needn't be a level. Weight in a distant band can pull a mark far out, and the centre too.", "Densities of states are of both spins, and are converged to about 5%, except beside narrow peaks and in dips. Those at the Fermi level are averaged over about 0.1 eV, so beside a steep edge they take in its tail.", "The rest of the states lies in shells that aren't named, such as most elements' outer s, or in no orbital, as between the atoms. Most metals' empty p shells aren't projected on, so their neighbours' counts and shares take in part of that weight.", "These states are calculated without spin–orbit coupling, which would split Hf 5d."], "values": {"filled_shells": {"Hf 5d": {"electrons_per_atom": 2.8, "centre_eV": -3.12, "lower_mark_eV": -4.9, "upper_mark_eV": -0.9}, "Rh 4d": {"electrons_per_atom": 8.3, "centre_eV": -2.79, "lower_mark_eV": -4.6, "upper_mark_eV": -1.0}}, "states_at_the_fermi_level_per_eV_per_atom": 0.42, "mean_states_per_eV_per_atom_in_ranges_from_the_fermi_level": {"−1.5 to 0 eV": 0.87, "−0.3 to 0 eV": 0.53, "0 to 0.3 eV": 0.34, "0 to 1.5 eV": 0.51}, "shares_at_the_fermi_level_percent": {"Rh 4d": 68, "Hf 5d": 17, "the rest": 14}, "states_at_the_fermi_level_per_eV_per_atom_of_its_element": {"Hf 5d": 0.19, "Rh 4d": 0.46}}, "structure": {"cell": {"a": 7.179, "b": 8.466, "c": 4.243}, "sites": [["Hf", "2a", 0, 0, 0], ["Hf", "4j", 0, 0.2931, 0.5], ["Rh", "2b", 0.5, 0, 0], ["Rh", "4e", 0.25, 0.25, 0], ["Rh", "4h", 0.2146, 0, 0.5]], "relaxed_in": "r²SCAN", "starting_structure": "a calculated one from the Alexandria database"}, "ground_state": {"method": "r²SCAN", "program": "our DFT code", "energy_above_hull_meV_per_atom": 8, "magnetic_order": "none"}, "notes_on_the_results": {"notes": ["Within 1.5 eV of the Fermi level the density of states, per eV and atom and averaged over about 0.1 eV, is highest (1.37) at −1.35 eV. Within 1.5 eV of the Fermi level it is lowest (0.30) at +0.35 eV.", "The remaining notes are on the crystal's structure and ground state.", "The crystal lies 8 meV per atom above another structure of this formula, a measured one (COD 1523697) in space group Pbam."]}, "run_times": {"this_property": ["Our DFT code, r²SCAN single point with density of states (8 atoms, 441 k-points, 2,304-point k-mesh for the density of states): 55 s on 16 vCPUs (Intel Xeon)."]}}